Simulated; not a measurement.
{"what": "Decomposition of CH3C(CH2)CCH in the gas", "formula": "C5H6", "about": "The first step by which one uncharged molecule falls into two, in the gas, which competes with atomic layer deposition. Routes of several steps, chains of radicals, reactions between molecules and those on surfaces weren't searched, and any of them can be far faster. The molecule is a precursor, a co-reactant or a possible by-product of a cycle that deposits a conductor, and may never have been made. Formulas show which atoms are joined, and no multiple bonds.", "method": {"program": "The DFT code, in Gaussian basis sets, with all electrons and scalar relativity (X2C), but for the values that are marked as in plane waves.", "search": "The learned potential OrbMol-v2 searched each species' shapes, conformers and spins. It also ranked the breaking of every bond outside a ring, and the usual eliminations, in which an atom or group moves through a ring of up to six to another that then leaves. It sought the saddles of up to six with low products. DFT followed the loss of each ligand from a metal, and what the potential found likeliest of the rest. Retro-ene steps, those that break two bonds of a ring, and most within one alkyl group weren't searched.", "structures": "The lowest few forms of each low spin, and the saddles, were relaxed in PBE0-D3(BJ), which also gave the harmonic vibrations. That used x2c-TZVPPall on C and H, and the energies' basis on other atoms.", "energies": "Single points on those structures, each with a search for lower electronic states, in x2c-TZVPPall (quadruple zeta from K on) with added diffuse functions, and with no counterpoise correction. Open shells are unrestricted, and so is a singlet where that lowers it. Each species has the spin that is lowest in ωB97M-V, which is the main method, and a saddle has the molecule's. ωB97M(2) is a double hybrid, which can fail badly for a partly filled d shell.", "CCSD(T)": "On restricted Hartree–Fock orbitals, in x2c-TZVPPall, plus MP2's change on going to x2c-QZVPPall with added diffuse functions. Hf to Hg instead have cc-pwCVTZ-PP and cc-pwCVQZ-PP, with core potentials. The valence is correlated, with any shells just under it. It isn't extrapolated to a complete basis.", "plane_waves": "Four functionals that are used on metals' surfaces are shown for comparison, and enter no rate. They are PAW single points on the same structures and spins, with 10 Å or more between periodic images, and cutoffs centred on 510 or 570 eV. RPBE has no dispersion, and optB88-vdW is close kin to rev-vdW-DF2, so their agreement shows little.", "thermal_terms": "An ideal gas of rigid rotors with unscaled harmonic vibrations, in one conformer. The entropy of modes under about 100 cm⁻¹ is damped by Grimme's formula. All the methods share these terms, and the spin–orbit shift.", "charges_and_bond_orders": "Intrinsic charges come from the DFT code's own form of intrinsic atomic orbitals, and bond orders are Wiberg–Mayer indices in similar orbitals.", "rates": "A channel with a saddle has transition-state theory's rate, with no tunnelling. One without is a rough ceiling, as no path was calculated: the equilibrium constant, times the rate at which its products would rejoin at every collision of hard spheres 5 Å across. That ceiling and kT/h cap every channel. A barrier to rejoining, a change of spin or the need to line up can make the real rate lower by powers of ten. Each is then slowed to 100 Pa of N2 by Lindemann and Hinshelwood's formula, with strong collisions and harmonic states. They're forward rates alone, and an error of 10 kJ/mol changes one 8-fold at 300 °C. The shared entropies' error can be tenfold too, and isn't in the spread."}, "check_against_measurements": "On 36 measured main-group bond enthalpies (nearly all to H, halogens or alkyls, and none of them to Ga or In), ωB97M-V is off by a mean of 10 kJ/mol (3.1%), and passes the marks that were set beforehand. Against 5 measured rates of silanes' and aluminium alkyls' eliminations at high pressure, the rates were off by a mean factor of 18.1 in ωB97M-V, 19.8 in PBE0-D3(BJ) and 86.0 in r²SCAN-D4. As free-energy barriers, in ωB97M-V, 8 differences between them of over 0.2 eV (0.68 on average) were 29% off, and 100% had the right sign. So ωB97M-V missed our pass mark (tenfold, with differences under 50% off and 85% right in sign). No transition metal's rate was checked, nor the slowing at low pressure.", "searched": {"starts_of_the_molecule": 32, "channels_ranked_by_the_learned_potential": 7, "saddles_sought": 0, "saddles_that_it_found": 0}, "doubts": ["A molecule with a ring or a multiple bond often falls apart fastest by a shift of hydrogen, a retro-ene step or its ring's opening, which the total lacks.", "Some of these results are doubtful; see the notes after them."], "channels": [{"reaction": "CH3C(CH2)CCH → CH2CCCH + CH3", "how": "a covalent bond breaks", "products_less_the_molecule": {"enthalpy_at_298_K_kJ_per_mol": {"ωB97M-V": 383.8, "PBE0-D3(BJ)": 363.7, "r²SCAN-D4": 329.6, "ωB97M(2)": 394.3, "CCSD(T)": 384.5}, "agreement": "They agree on its sign, and span 65 kJ/mol, or 17% of ωB97M-V's.", "the_same_in_plane_waves": {"rev-vdW-DF2": 354.6, "r²SCAN+rVV10": 331.8, "optB88-vdW": 347.2, "RPBE": 321.4}, "PBE0-D3(BJ)_entropy_at_298_K_and_1_bar_J_per_mol_K": 172}, "ceiling_on_the_forward_rate_at_300_°C": {"log10_per_s_in_100_Pa_of_N2": {"ωB97M-V": -15.9, "PBE0-D3(BJ)": -14.1, "r²SCAN-D4": -11.0, "ωB97M(2)": -16.9, "CCSD(T)": -16.0}, "in_ωB97M-V": {"at_high_pressure": {"log10_per_s": -15.9, "Arrhenius_energy_kJ_per_mol": 384, "log10_of_the_prefactor_per_s": 19.1}, "log10_of_the_share_of_10_Pa_of_this_reactant_that_this_step_alone_would_split_at_equilibrium": -11.0}}}, {"reaction": "CH3C(CH2)CCH → CH2C(CH2)CCH + H", "how": "a covalent bond breaks", "products_less_the_molecule": {"enthalpy_at_298_K_kJ_per_mol": {"ωB97M-V": 372.6, "PBE0-D3(BJ)": 357.3, "r²SCAN-D4": 348.5, "ωB97M(2)": 376.6, "CCSD(T)": 372.7}, "agreement": "They agree on its sign, and span 28 kJ/mol, or 8% of ωB97M-V's.", "the_same_in_plane_waves": {"rev-vdW-DF2": 368.0, "r²SCAN+rVV10": 348.5, "optB88-vdW": 363.6, "RPBE": 346.5}, "PBE0-D3(BJ)_entropy_at_298_K_and_1_bar_J_per_mol_K": 108}, "ceiling_on_the_forward_rate_at_300_°C": {"log10_per_s_in_100_Pa_of_N2": {"ωB97M-V": -17.6, "PBE0-D3(BJ)": -16.2, "r²SCAN-D4": -15.4, "ωB97M(2)": -18.0, "CCSD(T)": -17.6}, "in_ωB97M-V": {"at_high_pressure": {"log10_per_s": -17.6, "Arrhenius_energy_kJ_per_mol": 376, "log10_of_the_prefactor_per_s": 16.6}, "log10_of_the_share_of_10_Pa_of_this_reactant_that_this_step_alone_would_split_at_equilibrium": -12.1}}}], "these_channels_together": {"conditions": "10 Pa of the vapour in 100 Pa of N2. In ωB97M-V at 300 °C the fastest is CH3C(CH2)CCH → CH2CCCH + CH3, which has only a ceiling. It's for single molecules, with no oligomer counted.", "fastest_of_them_at_300_°C": "the same in every method", "log10_of_the_ceiling_on_the_forward_rate_per_s": {"100 °C": {"ωB97M-V": -34.6, "PBE0-D3(BJ)": -31.8, "r²SCAN-D4": -27.1, "ωB97M(2)": -36.0, "CCSD(T)": -34.7}, "200 °C": {"ωB97M-V": -23.3, "PBE0-D3(BJ)": -21.1, "r²SCAN-D4": -17.3, "ωB97M(2)": -24.4, "CCSD(T)": -23.4}, "300 °C": {"ωB97M-V": -15.9, "PBE0-D3(BJ)": -14.1, "r²SCAN-D4": -11.0, "ωB97M(2)": -16.8, "CCSD(T)": -16.0}, "400 °C": {"ωB97M-V": -10.7, "PBE0-D3(BJ)": -9.2, "r²SCAN-D4": -6.6, "ωB97M(2)": -11.5, "CCSD(T)": -10.8}}, "spread_across_methods_in_powers_of_ten": {"100 °C": 8.9, "200 °C": 7.1, "300 °C": 5.9, "400 °C": 5.0}, "°C_at_which_the_ceiling_on_the_forward_rate_reaches_0.01_per_s": {"ωB97M-V": 685, "PBE0-D3(BJ)": 635, "r²SCAN-D4": 555, "ωB97M(2)": 710, "CCSD(T)": 685}, "°C_at_which_CH3C(CH2)CCH → CH2CCCH + CH3_alone_would_split_1%_of_10_Pa_of_its_reactant_at_equilibrium": {"ωB97M-V": "over 800", "PBE0-D3(BJ)": "over 800", "r²SCAN-D4": 735, "ωB97M(2)": "over 800", "CCSD(T)": "over 800"}}, "species": [{"species": "CH3C(CH2)CCH", "spin_in_ωB97M-V": "singlet", "in_PBE0-D3(BJ)": {"bond_lengths_Å": {"C–H": [1.06, 1.08, 1.09], "C–C": [1.2, 1.33, 1.43, 1.5]}, "dipole_moment_D": 0.55, "highest_filled_level_eV": -7.01, "orbital_gap_eV": 6.17, "zero_point_energy_kJ_per_mol": 235.0, "entropy_at_298_K_J_per_mol_K": 309, "atoms_Å": "C 0.000 0.000 0.000; H 0.147 0.902 0.543; C -0.163 -1.012 -0.630; C -0.367 -2.240 -1.324; C -0.223 -2.307 -2.649; H 0.050 -1.437 -3.230; H -0.376 -3.242 -3.174; C -0.746 -3.420 -0.480; H -0.883 -4.308 -1.095; H -1.672 -3.220 0.063; H 0.025 -3.621 0.267"}}, {"species": "CH2C(CH2)CCH", "spin_in_ωB97M-V": "doublet", "in_PBE0-D3(BJ)": {"bond_lengths_Å": {"C–H": [1.06, 1.08], "C–C": [1.2, 1.39, 1.43]}, "atoms_Å": "C 0.000 0.000 0.000; H 0.441 0.548 0.798; C -0.498 -0.619 -0.901; C -1.091 -1.357 -1.975; C -1.461 -2.675 -1.753; H -1.309 -3.144 -0.792; H -1.911 -3.254 -2.549; C -1.273 -0.725 -3.196; H -1.719 -1.261 -4.024; H -0.976 0.303 -3.344"}}, {"species": "H", "spin_in_ωB97M-V": "doublet"}, {"species": "CH3", "spin_in_ωB97M-V": "doublet", "in_PBE0-D3(BJ)": {"bond_lengths_Å": {"C–H": [1.08]}, "atoms_Å": "C 0.000 0.000 0.000; H 0.208 0.568 0.894; H -0.318 -1.029 0.076; H 0.110 0.460 -0.970"}}, {"species": "CH2CCCH", "spin_in_ωB97M-V": "doublet", "in_PBE0-D3(BJ)": {"bond_lengths_Å": {"C–H": [1.06, 1.09], "C–C": [1.23, 1.3, 1.32]}, "atoms_Å": "C 0.000 0.000 0.000; H 0.560 0.332 -0.841; C -0.648 -0.385 0.971; C -1.340 -0.797 2.011; C -2.026 -1.203 3.041; H -2.094 -2.257 3.303; H -2.559 -0.506 3.684"}}], "relaxed_again_in_plane_waves": {"method": "From the same search, relaxed in rev-vdW-DF2 with the spin held, and with vibrations by finite differences. Its entropy is harmonic, at 1 bar, with softer modes raised to 50 cm⁻¹.", "species": [{"species": "CH3C(CH2)CCH", "in_rev-vdW-DF2": {"spin": "singlet", "entropy_at_298_K_J_per_mol_K": 312, "wavenumbers_cm⁻¹_(imaginary_as_negative)": "171 176 256 387 525 551 596 620 714 767 885 944 998 1032 1254 1359 1389 1425 1443 1618 2128 2946 3000 3035 3061 3152 3385"}}]}, "notes_on_the_results": {"doubts": ["The DFT code warned of CH2C(CH2)CCH in CCSD(T) (reference not lowest), so that method's value is less sure."]}, "run_times": ["search over shapes, conformers and spins, with the learned potential OrbMol-v2, 4 runs (4 to 11 atoms): 16 to 36 s each on 4 vCPUs (AMD EPYC).", "rev-vdW-DF2 relaxations and vibrations in plane waves, in the DFT code (11 atoms): 456 s on 8 vCPUs (AMD EPYC).", "single points in four functionals in plane waves, in the DFT code, 6 runs (1 to 11 atoms): 67 to 217 s each on 8 vCPUs (AMD EPYC).", "PBE0-D3(BJ) relaxations and vibrations, in the DFT code, 5 runs (1 to 11 atoms): 3 to 114 s each on 4 vCPUs (AMD EPYC).", "single points in four functionals, with PBE0's charges and bond orders, in the DFT code, 5 runs (1 to 11 atoms): 4 to 67 s each on 4 vCPUs (AMD EPYC).", "survey of the ways to fall apart, with the learned potential OrbMol-v2 (11 atoms): 25 s on 4 vCPUs (AMD EPYC).", "CCSD(T) in a triple-zeta basis, and MP2 in a quadruple-zeta one, in the DFT code, 4 runs (7 to 11 atoms): 30 to 230 s each on 8 vCPUs (AMD EPYC, Intel Xeon).", "CCSD(T) in a triple-zeta basis, and MP2 in a quadruple-zeta one, in the DFT code, 2 runs (1 to 4 atoms): 2 to 4 s each on 4 vCPUs (AMD EPYC)."]}